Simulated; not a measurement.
{"formula": "K3SmTb2O6", "space_group": "C2/m", "property": "relaxed structure and formation energy", "method": {"name": "r²SCAN", "program": "our DFT code", "known_error": "On compounds of trivalent lanthanides with 4f in the core in our tests, it missed measured volumes by 1.5% and five formation enthalpies by 0.1 eV per atom on average. Its competing phases and elements may have used any of our builds. Put on one zero, their energies agreed within 0.13 meV per atom in nine of ten, but about one magnetic run in fifty ended in another state."}, "notes": ["A learned potential took the relaxation's first steps, and DFT finished it. No distortion of lower symmetry was looked for, except any that an order of spins or orbitals brings, so the crystal may be unstable against one.", "The hull is built from a list of measured and predicted phases of these elements, in the same method. Most of those were relaxed by a learned potential and then loosely by DFT, which in a few left the potential's cell as it was.", "A label such as K1 counts that element's sites, in the structure's order.", "Our list of phases has no other structure of this formula, so none was compared.", "Sm and Tb are calculated as trivalent, with their 4f electrons held in the core, so those moments and levels are left out. Their PAW files are pslibrary's, regenerated with an added f projector that was set by agreement with VASP.", "The gap in r²SCAN is usually too narrow, unless a real 4f level lies inside it."], "structure": {"cell": {"a": 6.07, "b": 10.513, "c": 6.531, "beta": 108.04}, "sites": [["K", "2a", 0, 0, 0], ["K", "4g", 0, 0.3326, 0], ["Sm", "2d", 0, 0.5, 0.5], ["Tb", "4h", 0, 0.1666, 0.5], ["O", "4i", 0.2241, 0, 0.6885], ["O", "8j", 0.2321, 0.3307, 0.6883]], "relaxed_in": "r²SCAN", "before_relaxation": {"source": "a calculated one from the Alexandria database", "space_group": "C2/m", "cell": {"a": 6.121, "b": 10.601, "c": 6.6, "beta": 108.01}, "sites": [["K", "2a", 0, 0, 0], ["K", "4g", 0, 0.3326, 0], ["Sm", "2d", 0, 0.5, 0.5], ["Tb", "4h", 0, 0.1667, 0.5], ["O", "4i", 0.2239, 0, 0.6872], ["O", "8j", 0.2316, 0.3308, 0.687]]}}, "values": {"formation_energy_eV_per_atom": -2.976, "energy_above_hull_meV_per_atom": 2, "band_gap_eV": 4.35, "gap_is_direct": false, "least_direct_gap_eV": 4.46, "density_g_per_cm3": 5.71, "volume_Å3_per_atom": 16.51, "magnetic_order_without_4f_moments": "none", "dimensions_of_bonding": 3, "is_polar": false, "nearest_neighbours_Å": {"Tb–O": 2.32, "Sm–O": 2.36, "K–O": 2.77}, "neighbours": {"K1": "6 O (2 at 2.78 and 4 at 2.81 Å) [KO₆ octahedron, angles 77 to 103°]", "K2": "6 O (2 at 2.77, 2 at 2.81 and 2 at 2.82 Å) [KO₆ octahedron, angles 77 to 103°]", "Sm": "6 O (4 at 2.36 and 2 at 2.37 Å) [SmO₆ octahedron, angles 82 to 98°]", "Tb": "6 O at 2.32 Å [TbO₆ octahedron, angles 82 to 97°]", "O1": "2 Tb at 2.32 Å, 1 Sm at 2.37 Å and 3 K (1 at 2.78 and 2 at 2.82 Å)", "O2": "2 Tb at 2.32 Å, 1 Sm at 2.36 Å and 3 K (1 at 2.77 and 2 at 2.81 Å)"}, "shortest_distances_of_other_pairs_Å": {"K–K": 3.5, "Tb–Tb": 3.5, "Sm–Tb": 3.5, "K–Tb": 3.7, "K–Sm": 3.71}, "lowest_mixture_of_other_formulas": [{"formula": "KTbO2", "space_group": "R-3m", "share_of_atoms": 0.667, "formation_energy_eV_per_atom": -3.01, "structure_is_by_analogy": true}, {"formula": "KSmO2", "space_group": "R-3m", "share_of_atoms": 0.333, "formation_energy_eV_per_atom": -2.912, "structure_is_from": "the Materials Project"}], "energy_above_that_mixture_meV_per_atom": 2}, "notes_on_the_results": {"notes": ["Through its 6 O, Sm shares edges with 6 Tb. Through its 6 O, Tb shares edges with 3 Sm and 3 Tb. That count leaves out K.", "The formation energy is relative to bcc K, rhombohedral Sm, hcp Tb (taken without spin, though weak 5d moments would lower that metal by about 20 meV per atom in r²SCAN with 4f frozen) and O₂ molecules.", "Holding 4f in the core leaves false steps in formation energy from one lanthanide to the next. In our tests against measurement, and relative to La₂O₃, the sesquioxides in plain r²SCAN are bound too weakly by 0.4 eV for each Pr, 0.25 for Nd and 0.1 for Sm, and too strongly by up to 0.1 for Tb to Er and 0.2 for Tm. Gd's and Lu's, with 4f in the valence, are 0.15 and 0.2 too weak on that scale. The steps are smaller in alloys. The energy above the hull mostly cancels these steps. A frozen 4f shell overstates the lanthanides' contraction. In our r²SCAN tests against measured cells, insulators' volumes were typically 2% too large with Pr or Nd and 1 to 2% too small with Dy to Tm, against 0.5% too large with Y, La or Lu. Sm's empty 4f level may really lie below the conduction band, and narrow the gap. Tb's filled 4f level can really lie above the anions' bands, and narrow the gap greatly. Tb₂O₃'s measured optical gap is 3.8 eV (quoted by Gillen et al., arXiv:1208.0503), while in our test HSE06 gave 5.1 with Tb's 4f shell frozen.", "No moments survive from a start with parallel spins.", "The band gap is indirect, from Γ to the zone-boundary point k = (0, 1, 0). The least direct gap lies at the zone-boundary point k = (0.5, 0.5, −0.5). Here k is in the reciprocal axes of the conventional cell."]}, "run_times": {"relaxation_and_ground_state": ["The learned potential PET-OMat, first guess at the structure, which DFT may not use (12 atoms): 12 s on 4 vCPUs (AMD EPYC).", "Our DFT code, r²SCAN single point, 2 runs (12 atoms): 19 s (48 k-points, spin-polarised) and 44 s (192 k-points) on 4 vCPUs (Intel Xeon).", "Our DFT code, r²SCAN relaxation (12 atoms, 48 k-points, 5 steps): 15 s on 4 vCPUs (Intel Xeon).", "Our DFT code, r²SCAN single point with band energies (12 atoms, 48 k-points, bands at 118 k-points): 10 s on 16 vCPUs (Intel Xeon).", "Our DFT code, r²SCAN single point with band energies, 2 runs (12 atoms, 48 k-points): 18 s (bands at 34 k-points) and 23 s (bands at 63 k-points) on 4 vCPUs (Intel Xeon).", "Together these used 11 vCPU-minutes."]}}